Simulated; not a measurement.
{"title": "Na dissolved in HfB₂", "series": ["Guests in HfB₂, between the sites", "Guests in HfB₂, on the Hf site", "Na in conducting borides, oxides and phosphides, between the sites", "Na in conducting borides, oxides and phosphides, on a metal's site"], "method": "Plane-wave PAW DFT in our DFT code, in a neutral periodic cell of the ideal crystal, of fixed size, at 0 K, with no zero-point energy or spin–orbit coupling. The learned potential PET-OMat-S 1.0 proposed starting structures, and gives none of the values. r²SCAN relaxed them with quicker settings: a 2×2×2 k-mesh, a smearing of 0.2 eV, coarser grids, larger cores for a host's late metals, and plane waves that fade out around 390 eV. r²SCAN's energies are single points at those structures, on a 5×5×5 mesh (interpolated from a coarser one) with that cutoff at 390 eV and a search for lower electronic and magnetic states, and are extrapolated from a smearing of 0.1 eV to none. PBEsol, RPBE and optB86b-vdW gave single points on the coarse mesh, with spin only where r²SCAN has moments and with those structures stretched to each one's own lattice, and take r²SCAN's correction for the mesh.", "definitions": "A solution energy is that of putting one guest atom in the crystal, and is positive where that costs energy. The guest comes from body-centred cubic Na. A removed host atom goes to a reservoir at either of two limits. Each is where the host meets that pure element (hexagonal close-packed Hf; α-rhombohedral B) or, if that comes first, where the other element's vacancies cost nothing. Each method has its own limits, which are named as in r²SCAN. These are outer bounds, which ignore antisites, the host's other compounds and any that the guest would form. A relaxation volume is by how much the defect would swell the crystal at a fixed shape (which the bulk modulus also assumes), from the cell's pressure. The strain energy is roughly what that swelling would take off the solution energy, and hasn't been taken off. A route's highest saddle includes the making of any vacancy, and so is its activation energy in equilibrium, along its easiest direction. Routes and sites that aren't listed aren't compared, and may be lower.", "known_errors": "These solution energies haven't been checked against measurements. Interstitials' barriers in compounds haven't been checked against measurements. In compounds, activation energies were on average 51% off the measured ones, and 9 of 10 were too high. That misses our mark for the values. In tests, a final mesh 1.6 times as dense moved 9 solution energies by 0.03 eV on average (0.9% of their size, and 0.06 eV at most). Cells of twice the size moved 15 solution energies by 0.05 eV on average (1.4% of their size, and 0.19 eV at most). VASP in our DFT code's place moved 9 solution energies by 0.01 eV on average (0.3% of their size, and 0.03 eV at most).", "doubts": ["Some of these results are doubtful; see the notes after them."], "host": {"name": "HfB₂", "structure": "AlB₂ type", "space_group": "P6/mmm (191)", "r²SCAN lattice constants, Å": [3.137, 3.137, 3.479], "r²SCAN bulk modulus, GPa": 258, "supercell": "192 sites, at least 12.55 Å from their images", "formation energy, eV per atom": {"r²SCAN": -1.07, "PBEsol": -1.08, "RPBE": -0.98, "optB86b-vdW": -1.04}, "r²SCAN mean Bader charges, e": {"Hf": 1.7, "B": -0.85}, "r²SCAN chemical potentials, in eV from the pure elements'": {"Hf-rich": {"Hf": 0.0, "B": -1.6}, "B-rich": {"Hf": -3.21, "B": 0.0}}}, "sites": {"on the Hf site": {"solution energy, eV": {"against pure Hf": {"r²SCAN": 3.86, "PBEsol": 4.31, "RPBE": 3.96, "optB86b-vdW": 3.96}, "Hf-rich": {"r²SCAN": 3.86, "PBEsol": 4.31, "RPBE": 3.96, "optB86b-vdW": 3.96}, "B-rich": {"r²SCAN": 0.65, "PBEsol": 1.08, "RPBE": 1.03, "optB86b-vdW": 0.84}}, "agreement": "r²SCAN, PBEsol, RPBE and optB86b-vdW put its value against pure Hf from 3.86 to 4.31 eV, a spread of 12% of r²SCAN's value.", "in r²SCAN": {"guest's nearest atoms' distances, Å": {"B": [2.51, 2.51, 2.51, 2.51, 2.51, 2.51, 2.51, 2.51, 2.51, 2.51, 2.51, 2.51], "Hf": [3.12, 3.12, 3.12, 3.12, 3.12, 3.12]}, "guest's Bader charge, e": 0.79, "guest's Bader volume, Å³": 6.1, "guest's moment, μB": 0.0, "relaxation volume, Å³": 0.9, "those distances in the perfect crystal, Å": {"B": [2.51, 2.51, 2.51, 2.51, 2.51, 2.51, 2.51, 2.51, 2.51, 2.51, 2.51, 2.51], "Hf": [3.14, 3.14, 3.14, 3.14, 3.14, 3.14]}, "guest's distance from the site, Å": 0.0, "largest move of a host atom, Å": 0.02, "strain energy of the fixed cell, eV": 0.0, "atoms around the guest (x y z from it, Å)": "B -1.56 0.90 -1.74; B -1.56 0.90 1.74; B 0.00 -1.81 -1.74; B -1.56 -0.90 -1.75; B 0.00 1.81 -1.74; B -1.56 -0.90 1.75; B 0.00 -1.81 1.74; B 1.57 -0.90 -1.74; B 0.00 1.81 1.74; B 1.57 -0.90 1.74; B 1.57 0.90 -1.74; B 1.57 0.90 1.75; Hf -3.12 0.00 0.00; Hf -1.56 -2.70 0.00; Hf 1.56 -2.70 0.00; Hf -1.56 2.70 0.00; Hf 1.56 2.70 0.00; Hf 3.12 0.00 0.00; Hf 0.00 0.00 -3.49; Hf 0.00 0.00 3.50"}}, "added, as an interstitial": {"solution energy, eV": {"r²SCAN": 12.58, "PBEsol": 12.56, "RPBE": 12.68, "optB86b-vdW": 12.37}, "agreement": "r²SCAN, PBEsol, RPBE and optB86b-vdW put it from 12.37 to 12.68 eV, a spread of 2% of r²SCAN's value.", "in r²SCAN": {"form": "The guest lies off the sites, 1.74 Å from the nearest.", "guest's nearest atoms' distances, Å": {"B": [2.04, 2.04, 2.51, 2.51, 2.51, 2.51, 2.52, 2.52], "Hf": [2.14, 2.14, 2.15]}, "guest's Bader charge, e": 0.66, "guest's Bader volume, Å³": 4.9, "guest's moment, μB": 0.0, "relaxation volume, Å³": 16.9, "atoms around the guest (x y z from it, Å)": "B 0.01 0.00 2.04; B 0.01 0.00 -2.04; Hf -1.85 -1.07 0.00; Hf 0.01 2.14 0.00; Hf 1.86 -1.07 0.00; B -1.55 0.90 1.75; B 0.01 -1.80 1.75; B -1.55 0.90 -1.75; B 0.01 -1.80 -1.75; B 1.57 0.90 1.75; B 1.57 0.90 -1.75", "strain energy of the fixed cell, eV": 0.12}}}, "compared": {"Hf-rich": {"lowest of these sites": {"r²SCAN": "Hf site", "PBEsol": "Hf site", "RPBE": "Hf site", "optB86b-vdW": "Hf site"}, "each route's highest saddle over the guest on its lowest site, eV": {"as an interstitial": {"r²SCAN": 9.5, "PBEsol": 8.99, "RPBE": 9.41, "optB86b-vdW": 9.13}, "by Hf vacancies": {"r²SCAN": 10.67, "PBEsol": 11.21, "RPBE": 10.08, "optB86b-vdW": 10.66}}, "lowest of these routes": {"r²SCAN": "as an interstitial", "PBEsol": "as an interstitial", "RPBE": "as an interstitial", "optB86b-vdW": "as an interstitial"}}, "B-rich": {"lowest of these sites": {"r²SCAN": "Hf site", "PBEsol": "Hf site", "RPBE": "Hf site", "optB86b-vdW": "Hf site"}, "each route's highest saddle over the guest on its lowest site, eV": {"as an interstitial": {"r²SCAN": 12.71, "PBEsol": 12.23, "RPBE": 12.34, "optB86b-vdW": 12.26}, "by Hf vacancies": {"r²SCAN": 7.46, "PBEsol": 7.97, "RPBE": 7.14, "optB86b-vdW": 7.54}}, "lowest of these routes": {"r²SCAN": "by Hf vacancies", "PBEsol": "by Hf vacancies", "RPBE": "by Hf vacancies", "optB86b-vdW": "by Hf vacancies"}}}, "notes_on_the_results": {"doubts": ["In r²SCAN the guest and a vacancy on the Hf sites still repel by 0.58 eV when 5.43 Å apart. If that comes from the cell's size, that site's solution, binding and activation energies are off by up to as much.", "The route as an interstitial has doubts, which its own record lists.", "The route by Hf vacancies has doubts, which its own record lists."]}, "run_times": ["r²SCAN relaxation of the perfect supercell, in our DFT code (192 atoms): 156 s on 16 vCPUs (AMD EPYC).", "r²SCAN single points at the full cutoff, on the fine mesh with a search for lower electronic states, and on the coarse mesh, in our DFT code (192 atoms): 618 s on 32 vCPUs (AMD EPYC).", "single points in PBEsol, RPBE, optB86b-vdW, in our DFT code (192 atoms): 311 s on 8 vCPUs (AMD EPYC).", "relaxations of a reference crystal or molecule in each functional, in our DFT code, 8 runs (2 to 36 atoms): 8 to 49 s each on 8 vCPUs (AMD EPYC).", "a search for single sites' forms with the learned potential PET-OMat-S 1.0, which only proposes structures (192 atoms): 103 s on 4 vCPUs (AMD EPYC).", "r²SCAN relaxations of one site, in our DFT code (192 atoms): 250 s on 8 vCPUs (Intel Xeon 6975P-C).", "r²SCAN single points at the full cutoff, on the fine mesh with a search for lower electronic states, and on the coarse mesh, in our DFT code, 4 runs (192 to 193 atoms): 43 to 50 s each on one H100.", "single points in PBEsol, RPBE, optB86b-vdW, in our DFT code, 2 runs (192 to 193 atoms): 13 to 23 s each on one H100.", "a search for forms and paths with the learned potential PET-OMat-S 1.0, which only proposes structures (193 atoms): 1,063 s on 8 vCPUs (AMD EPYC).", "a stretch of the search for the lowest path, which is many r²SCAN relaxations and elastic bands, in our DFT code (193 atoms): 123 s on one H100."]}